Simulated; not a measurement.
{"formula": "Ni5RuZn6", "space_group": "Cmmm", "property": "relaxed structure and formation energy", "method": {"name": "r²SCAN", "program": "dft", "known_error": "On alloys and other crystals with few anions or none in our tests, it missed measured formation enthalpies by 0.05 eV per atom and volumes by 1.5% on average. Its competing phases and elements may have used any of our builds. Put on one zero, their energies agreed within 0.13 meV per atom in nine of ten, but about one magnetic run in fifty ended in another state."}, "notes": ["A learned potential took the relaxation's first steps, and DFT finished it. No distortion of lower symmetry was looked for, except any that an order of spins or orbitals brings, so the crystal may be unstable against one.", "The hull is built from a list of measured and predicted phases of these elements, in the same method. Most of those were relaxed by a learned potential and then loosely by DFT, which in a few left the potential's cell as it was.", "In our tests the cohesive energies of 22 transition metals missed by 0.4 eV per atom on average, and a compound carries its elements' errors in proportion.", "The states at the Fermi level are averaged over about 0.1 eV.", "A label such as Ni1 counts that element's sites, in the structure's order.", "Our list of phases has no other structure of this formula, so none was compared."], "values": {"formation_energy_eV_per_atom": -0.208, "energy_above_hull_meV_per_atom": 23, "cohesive_energy_eV_per_atom": 3.41, "band_gap_eV": 0.0, "states_at_fermi_level_per_eV_per_atom": 0.32, "unenhanced_sommerfeld_coefficient_mJ_per_K2_per_mol_of_atoms": 0.75, "density_g_per_cm3": 9.17, "volume_Å3_per_atom": 11.88, "magnetic_order": "none", "dimensions_of_bonding": 3, "is_polar": false, "nearest_neighbours_Å": {"Ni–Zn": 2.44, "Ru–Zn": 2.52}, "neighbours": {"Ni1": "8 Zn (4 at 2.46 and 4 at 2.51 Å), 4 Ni at 2.86 Å and 2 Ru at 2.92 Å", "Ni2": "8 Zn (2 at 2.44, 2 at 2.47 and 4 at 2.48 Å) and 6 Ni (2 at 2.84, 2 at 2.86 and 2 at 2.92 Å)", "Ni3": "8 Zn (2 at 2.47, 4 at 2.50 and 2 at 2.52 Å), 4 Ni (2 at 2.84 and 2 at 2.92 Å) and 2 Ru at 2.86 Å", "Ru": "8 Zn (4 at 2.52 and 4 at 2.53 Å) and 6 Ni (4 at 2.86 and 2 at 2.92 Å)", "Zn1": "6 Ni (2 at 2.46, 2 at 2.47 and 2 at 2.52 Å), 2 Ru at 2.52 Å and 5 Zn (1 at 2.82 and 4 at 2.88 Å)", "Zn2": "7 Ni at 2.44 to 2.51 Å, 1 Ru at 2.53 Å and 6 Zn (2 at 2.81, 3 at 2.88 and 1 at 2.96 Å)"}, "lowest_mixture_of_other_formulas": [{"formula": "NiZn", "space_group": "P4/mmm", "share_of_atoms": 0.833, "formation_energy_eV_per_atom": -0.254, "structure_is_from": "the Materials Project"}, {"formula": "RuZn3", "space_group": "I4/mmm", "share_of_atoms": 0.111, "formation_energy_eV_per_atom": -0.175, "structure_is_from": "the Materials Project"}, {"formula": "Ru", "share_of_atoms": 0.056}], "energy_above_that_mixture_meV_per_atom": 23}, "structure": {"cell": {"a": 4.037, "b": 12.096, "c": 5.836}, "sites": [["Ni", "2a", 0, 0, 0], ["Ni", "4i", 0, 0.3327, 0], ["Ni", "4j", 0, 0.3329, 0.5], ["Ru", "2d", 0, 0, 0.5], ["Zn", "4l", 0, 0.5, 0.2413], ["Zn", "8n", 0, 0.1694, 0.2468]], "relaxed_in": "r²SCAN", "before_relaxation": {"source": "a calculated one from the Alexandria database", "space_group": "Cmmm", "cell": {"a": 4.085, "b": 12.24, "c": 5.957}, "sites": [["Ni", "2a", 0, 0, 0], ["Ni", "4i", 0, 0.3323, 0], ["Ni", "4j", 0, 0.3333, 0.5], ["Ru", "2d", 0, 0, 0.5], ["Zn", "4l", 0, 0.5, 0.2413], ["Zn", "8n", 0, 0.1694, 0.2472]]}}, "notes_on_the_results": {"notes": ["The formation energy is relative to ferromagnetic fcc Ni, hcp Ru and hcp Zn.", "No lower state came from starting with parallel or opposed spins."]}, "run_times": {"relaxation_and_ground_state": ["The learned potential PET-OMat, first guess at the structure, which DFT may not use (12 atoms): 8 s on 4 vCPUs (Intel Xeon).", "r²SCAN single point, 9 runs (12 atoms): from 9 s (216 k-points, light settings) to 19 s (576 k-points) on 4 vCPUs (AMD EPYC), summing to 2.2 min.", "r²SCAN single point, 4 runs (24 atoms, spin-polarised, light settings): from 16 s (120 k-points) to 38 s (150 k-points) on 16 vCPUs (AMD EPYC), summing to 1.7 min.", "r²SCAN relaxation (12 atoms, 270 k-points, 5 steps): 9 s on 16 vCPUs (AMD EPYC).", "r²SCAN single point with band energies (12 atoms, 320 k-points, bands at 261 k-points): 17 s on 16 vCPUs (AMD EPYC).", "Together these used 44 vCPU-minutes."]}}